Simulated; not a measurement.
{"material": "amorphous SiO₂/largely crystalline HfO₂ with an oxide layer of 75% Ta and 25% Dy", "family": "dipole layers between amorphous silica and largely crystalline hafnia", "design": {"dopant": "Dy", "codopant": "Ta", "share": 75}, "added_cations_1e14_per_cm2": {"Dy": 1.81, "Ta": 5.44}, "method": "Learned potentials made this structure. NEP89 quenched the two films, and PET-MAD relaxed them, and then, with every mass set to 25 u, melted the middle of the stack at 5000 K, held it at 3200 K for 4.5 ps, cooled it to 1400 K in 9 ps and then to 100 K, and relaxed it. r²SCAN in our DFT code at 500 eV (PAW, Γ point, dipole correction) then relaxed it for up to 12 steps, towards 0.12 eV/Å. Atoms tagged 0 stayed where the potentials put them, and those tagged 2 moved as one body. The undoped stacks' and crystalline oxides' values were calculated beforehand in our DFT code, with the same PAW files. A threshold shift is the vacuum step of a blank, which is the same stack with a layer of HfO₂, less this stack's. The learned potential is poor for open 4f shells, so it melted Y in place of Dy, and only the DFT relaxation tells the two apart. There Dy is trivalent, with its 4f electrons held in the core, so their levels are left out of the gap.", "check_against_measurements": "This method missed its check: for six elements, differences between mean shifts were 0.32 V off, where 0.25 was allowed and predicting no change gives 0.44. That supports a large change's direction, and not its size. The other quantities are unchecked. Measured with Dy alone, in other stacks: about −0.25 V from a 1 nm cap, of which an unknown share reached the interface (Van Elshocht et al., Journal of Vacuum Science and Technology B 27, 209, 2009).", "limits": "There is no silicon channel, gate metal or fixed charge, and the layer was put at the interface by hand. The potentials have no explicit long-range electrostatics. PET-MAD's energies favour large dipoles more than r²SCAN's do, so it probably exaggerates differences between layers. The slab's free faces can set its gap. The melt's height is fixed by an assumed volume for each oxide, which the added thickness mostly repeats.", "note": "This is one small glass. Its step scatters from glass to glass by 0.6 to 1.2 V, depending on the layer, so only the mean of many is a prediction. A state's shares are as our DFT code divides it among the atoms, and another division would give other shares.", "caution": "Some of these results are doubtful; see the notes after them.", "zero_of_the_shifts": "The blank only adds HfO₂ to HfO₂, which should shift nothing, yet its vacuum step lies 0.26 ± 0.05 V from that of the stack with no layer, for an unknown cause. So the zero of these shifts is unsure by about that much, and those from the blank were mostly more negative than the measured ones. This layer's mean shift is negative from the blank and positive from the stack with no layer, so the calculation doesn't show which way it moves a threshold.", "threshold_shift_of_all_cells_V": {"mean": -0.129, "standard_error": 0.079, "cells": 127, "mean_from_the_stack_with_no_layer": 0.136}, "r2SCAN": {"vacuum_step_hafnia_less_silica_eV": -1.926, "slab_gap_eV": 3.991, "highest_filled_state_shares": {"O": 0.95, "Si": 0.01, "Hf": 0.02, "Ta": 0.02, "Dy": 0.0}, "lowest_empty_state_shares": {"O": 0.32, "Si": 0.01, "Hf": 0.04, "Ta": 0.62, "Dy": 0.0}, "threshold_shift_V": 0.631, "largest_force_left_eV_per_angstrom": 0.079, "dopants": {"Dy": {"effective_coordination_number": 6.29, "oxygen_bond_angstrom": 2.318, "share_of_its_oxygens_on_Si": 0.15, "share_of_its_oxygens_on_Hf": 0.62}, "Ta": {"effective_coordination_number": 4.92, "oxygen_bond_angstrom": 1.937, "share_of_its_oxygens_on_Si": 0.32, "share_of_its_oxygens_on_Hf": 0.32}}, "Si_O_Si_bridges": 43, "oxygens_on_one_Si": 10, "O_O_bonds": 0}, "structure_from_the_learned_potentials": {"cell_angstrom": [10.5, 10.5, 29.0], "elements": "O O Si O O O O Si O O O Si O O O Si O Si Si O O O O O O O Si O Si Si O O O Si O O Si O Si O Si O O O O Si O O Si O Si O O O O Si O O Si O O Si Si O O Si Si O Si Si O O O O Hf O O O O O O O O O Hf Hf O Hf Hf O O Hf O Hf O O O Hf O Hf Hf O O O O O O Hf Hf O O O Hf Hf O O Hf O Hf O O Hf O O O Hf O O O O Hf Hf O Hf O O O Hf O O O O Hf Hf Ta O Dy O O O O O O O O Dy O Ta Ta O O O Ta Ta O O Ta O O O", "tags": "10001001100001100100101100100110101011111001100111110011100001001111001122121112221222121112211211212121222122111212121122221221111222112111212111111111111111111111111111", "positions_angstrom": [[6.517, 8.896, 9.731], [10.329, 9.98, 5.269], [3.38, 1.358, 5.972], [6.757, 5.049, 8.166], [0.878, 9.369, 9.649], [6.169, 8.656, 5.469], [4.841, 9.188, 7.651], [3.862, 8.949, 11.754], [5.351, 5.397, 13.046], [3.032, 5.545, 5.044], [8.821, 7.913, 5.345], [7.364, 7.682, 6.012], [7.902, 3.769, 6.197], [8.777, 7.388, 9.862], [4.648, 1.864, 10.584], [0.332, 0.782, 6.087], [10.494, 8.426, 7.377], [4.565, 1.969, 8.874], [10.331, 9.633, 8.466], [9.469, 2.91, 8.193], [9.11, 4.863, 10.33], [4.723, 3.605, 8.793], [5.292, 5.545, 10.334], [5.703, 0.787, 8.71], [10.488, 4.592, 6.489], [1.016, 7.548, 5.078], [10.073, 3.788, 9.53], [3.54, 8.05, 5.706], [9.413, 3.357, 6.632], [5.656, 6.281, 11.728], [9.984, 1.609, 12.835], [0.295, 0.471, 7.691], [0.206, 2.84, 10.669], [10.304, 8.426, 5.747], [4.7, 7.561, 11.793], [1.853, 0.997, 5.652], [1.047, 9.76, 11.207], [6.788, 3.32, 10.346], [6.1, 2.173, 11.319], [7.297, 4.212, 14.472], [0.792, 2.079, 11.982], [9.912, 2.078, 5.765], [6.963, 6.157, 5.709], [5.802, 2.798, 12.779], [0.813, 4.679, 8.956], [3.625, 4.202, 5.81], [1.872, 6.428, 7.209], [4.307, 9.725, 13.113], [7.888, 8.433, 9.032], [4.18, 9.646, 10.292], [5.963, 4.406, 9.428], [1.591, 0.775, 11.438], [3.558, 1.579, 7.579], [3.666, 2.724, 5.12], [4.588, 3.888, 14.879], [5.285, 9.743, 9.101], [7.223, 0.976, 11.65], [4.324, 0.111, 5.505], [2.386, 6.914, 5.726], [5.187, 4.408, 6.177], [7.48, 7.823, 7.612], [8.754, 6.292, 11.049], [4.714, 9.126, 6.05], [2.556, 3.998, 7.033], [2.227, 8.786, 11.79], [7.889, 5.122, 15.733], [5.82, 4.032, 13.814], [1.876, 2.896, 12.922], [6.7, 4.818, 6.554], [1.29, 4.928, 7.445], [9.72, 6.724, 12.293], [8.79, 9.771, 8.899], [6.18, 5.736, 23.892], [0.93, 8.49, 22.131], [2.662, 3.263, 18.75], [0.922, 5.763, 21.94], [6.559, 5.071, 16.737], [7.018, 1.978, 17.219], [8.142, 0.76, 14.516], [4.434, 8.492, 22.12], [4.433, 0.517, 21.934], [6.181, 0.486, 23.887], [2.43, 6.955, 16.777], [2.678, 5.738, 23.886], [9.683, 9.61, 22.429], [7.928, 1.773, 23.524], [2.656, 4.638, 20.28], [7.929, 7.022, 23.522], [0.956, 0.623, 19.767], [6.248, 1.944, 19.854], [0.934, 4.537, 18.17], [4.43, 1.775, 23.518], [4.429, 3.241, 22.129], [4.435, 0.786, 19.803], [6.056, 4.641, 20.135], [9.68, 8.175, 23.956], [8.216, 6.615, 15.097], [7.884, 0.81, 19.926], [6.178, 8.178, 23.943], [4.374, 6.014, 19.792], [4.43, 7.027, 23.513], [7.673, 10.031, 18.354], [6.178, 2.928, 23.953], [1.14, 1.989, 18.243], [0.926, 3.238, 22.128], [9.677, 5.733, 23.892], [7.936, 8.487, 22.131], [9.491, 8.562, 18.476], [9.675, 4.357, 22.422], [9.677, 2.926, 23.949], [0.132, 6.927, 17.843], [9.751, 4.675, 20.326], [7.962, 5.829, 19.823], [2.677, 4.358, 22.422], [9.671, 9.87, 20.193], [2.683, 8.177, 23.943], [2.862, 8.636, 18.184], [9.683, 0.485, 23.9], [9.758, 3.118, 17.956], [4.639, 7.884, 15.195], [2.678, 2.927, 23.948], [2.683, 9.61, 22.418], [7.936, 0.511, 21.944], [4.431, 5.762, 21.936], [6.11, 7.133, 20.22], [0.928, 1.774, 23.52], [2.684, 0.486, 23.885], [4.309, 2.19, 18.263], [9.331, 4.571, 16.378], [6.162, 9.891, 20.363], [6.091, 3.455, 18.304], [6.18, 4.359, 22.423], [7.926, 3.234, 22.129], [0.927, 7.024, 23.52], [2.679, 1.881, 20.219], [1.401, 1.951, 15.503], [7.927, 5.762, 21.94], [0.748, 5.99, 19.794], [6.065, 10.158, 15.894], [2.652, 9.863, 20.128], [0.926, 0.515, 21.94], [4.652, 7.323, 18.108], [6.187, 9.61, 22.418], [6.171, 8.528, 18.808], [2.763, 2.753, 14.635], [7.81, 7.355, 18.334], [0.649, 10.46, 16.022], [3.825, 1.26, 14.704], [9.531, 1.878, 19.618], [9.634, 7.188, 20.1], [9.483, 1.509, 16.775], [4.53, 9.813, 18.4], [8.133, 8.927, 13.302], [7.268, 6.394, 11.692], [2.858, 9.67, 16.244], [4.377, 5.9, 16.171], [4.257, 4.698, 18.18], [9.448, 7.64, 13.972], [7.823, 0.452, 16.382], [0.327, 6.421, 14.847], [8.044, 4.09, 18.661], [0.11, 9.02, 14.39], [8.615, 0.213, 12.755], [0.981, 5.793, 16.427], [2.53, 7.132, 19.604], [10.014, 9.75, 11.763], [4.407, 9.71, 15.057], [0.917, 9.622, 18.199], [9.143, 9.444, 16.555], [2.313, 4.478, 15.813]]}, "structure_after_r2SCAN": {"cell_angstrom": [10.5, 10.5, 29.0], "elements": "O O Si O O O O Si O O O Si O O O Si O Si Si O O O O O O O Si O Si Si O O O Si O O Si O Si O Si O O O O Si O O Si O Si O O O O Si O O Si O O Si Si O O Si Si O Si Si O O O O Hf O O O O O O O O O Hf Hf O Hf Hf O O Hf O Hf O O O Hf O Hf Hf O O O O O O Hf Hf O O O Hf Hf O O Hf O Hf O O Hf O O O Hf O O O O Hf Hf O Hf O O O Hf O O O O Hf Hf Ta O Dy O O O O O O O O Dy O Ta Ta O O O Ta Ta O O Ta O O O", "tags": "10001001100001100100101100100110101011111001100111110011100001001111001122121112221222121112211211212121222122111212121122221221111222112111212111111111111111111111111111", "positions_angstrom": [[6.481, 8.946, 9.727], [10.329, 9.98, 5.269], [3.38, 1.358, 5.972], [6.757, 5.049, 8.166], [0.903, 9.361, 9.612], [6.169, 8.656, 5.469], [4.841, 9.188, 7.651], [3.735, 9.014, 11.664], [5.005, 5.364, 12.825], [3.032, 5.545, 5.044], [8.821, 7.913, 5.345], [7.364, 7.682, 6.012], [7.902, 3.769, 6.197], [8.662, 7.379, 9.847], [4.542, 1.87, 10.538], [0.332, 0.782, 6.087], [10.494, 8.426, 7.377], [4.547, 1.981, 8.855], [10.331, 9.633, 8.466], [9.469, 2.91, 8.193], [9.044, 4.858, 10.28], [4.723, 3.605, 8.793], [5.132, 5.718, 10.144], [5.704, 0.818, 8.7], [10.488, 4.592, 6.489], [1.016, 7.548, 5.078], [10.028, 3.797, 9.5], [3.54, 8.05, 5.706], [9.413, 3.357, 6.632], [5.47, 6.322, 11.606], [9.838, 1.569, 12.849], [0.295, 0.471, 7.691], [0.043, 2.773, 10.617], [10.304, 8.426, 5.747], [4.628, 7.668, 11.776], [1.853, 0.997, 5.652], [0.934, 9.75, 11.171], [6.623, 3.488, 10.481], [5.952, 2.228, 11.324], [6.902, 4.312, 14.368], [0.595, 2.045, 11.939], [9.912, 2.078, 5.765], [6.963, 6.157, 5.709], [5.512, 2.739, 12.796], [0.804, 4.661, 8.959], [3.625, 4.202, 5.81], [1.872, 6.428, 7.209], [4.107, 9.924, 12.957], [7.844, 8.472, 9.021], [4.078, 9.677, 10.204], [5.885, 4.494, 9.415], [1.465, 0.759, 11.477], [3.558, 1.579, 7.579], [3.666, 2.724, 5.12], [4.192, 3.993, 14.76], [5.255, 9.781, 9.084], [7.12, 1.083, 11.556], [4.324, 0.111, 5.505], [2.386, 6.914, 5.726], [5.187, 4.408, 6.177], [7.48, 7.823, 7.612], [8.59, 6.253, 10.981], [4.714, 9.126, 6.05], [2.556, 3.998, 7.033], [2.109, 8.774, 11.767], [7.359, 5.346, 15.564], [5.444, 4.064, 13.7], [1.618, 3.004, 12.795], [6.7, 4.818, 6.554], [1.29, 4.928, 7.445], [9.484, 6.743, 12.247], [8.785, 9.777, 8.882], [5.526, 5.875, 23.566], [0.276, 8.629, 21.806], [2.049, 3.409, 18.468], [0.267, 5.901, 21.614], [6.001, 5.329, 16.513], [6.312, 2.146, 16.844], [7.698, 0.769, 14.304], [3.78, 8.631, 21.794], [3.778, 0.656, 21.609], [5.526, 0.625, 23.562], [1.883, 7.119, 16.568], [2.023, 5.876, 23.56], [9.028, 9.749, 22.103], [7.274, 1.912, 23.198], [2.033, 4.79, 19.978], [7.274, 7.161, 23.196], [0.314, 0.787, 19.482], [5.604, 2.1, 19.523], [0.39, 4.72, 17.882], [3.776, 1.914, 23.192], [3.774, 3.38, 21.803], [3.797, 0.925, 19.487], [5.405, 4.791, 19.833], [9.025, 8.314, 23.63], [7.638, 6.814, 14.859], [7.238, 0.98, 19.628], [5.523, 8.316, 23.618], [3.751, 6.175, 19.476], [3.775, 7.166, 23.187], [7.049, 10.222, 18.065], [5.523, 3.066, 23.627], [0.483, 2.188, 18.02], [0.271, 3.377, 21.803], [9.023, 5.872, 23.566], [7.282, 8.626, 21.805], [8.902, 8.725, 18.198], [9.021, 4.496, 22.096], [9.022, 3.064, 23.623], [-0.398, 7.135, 17.622], [9.153, 4.775, 19.933], [7.305, 6.0, 19.496], [2.022, 4.497, 22.096], [9.036, 10.009, 19.893], [2.029, 8.316, 23.617], [2.224, 8.808, 17.879], [9.029, 0.624, 23.575], [9.168, 3.363, 17.804], [4.027, 8.024, 14.936], [2.023, 3.065, 23.623], [2.029, 9.748, 22.092], [7.281, 0.65, 21.618], [3.777, 5.901, 21.61], [5.512, 7.288, 19.885], [0.274, 1.912, 23.195], [2.03, 0.624, 23.56], [3.66, 2.322, 17.942], [8.814, 4.874, 16.225], [5.518, 10.038, 20.039], [5.44, 3.591, 17.977], [5.526, 4.497, 22.097], [7.272, 3.373, 21.803], [0.272, 7.163, 23.194], [2.061, 2.027, 19.929], [0.994, 2.194, 15.419], [7.273, 5.9, 21.614], [0.14, 6.166, 19.506], [5.551, 10.187, 15.731], [2.025, 10.014, 19.834], [0.271, 0.654, 21.614], [4.051, 7.48, 17.812], [5.532, 9.749, 22.092], [5.56, 8.695, 18.466], [2.383, 2.917, 14.522], [7.217, 7.532, 18.018], [0.055, 10.737, 15.768], [3.378, 1.372, 14.588], [8.901, 2.025, 19.396], [8.982, 7.307, 19.83], [8.853, 1.756, 16.585], [3.891, 9.972, 18.075], [7.629, 8.918, 12.816], [7.096, 6.279, 11.63], [2.215, 9.805, 15.943], [3.819, 6.082, 15.902], [3.634, 4.847, 17.874], [8.881, 7.781, 13.737], [7.261, 0.631, 16.142], [-0.182, 6.826, 14.717], [7.374, 4.202, 18.383], [-0.696, 9.422, 14.07], [8.45, 0.166, 12.638], [0.455, 5.975, 16.197], [1.923, 7.289, 19.328], [9.858, 9.756, 11.57], [3.894, 9.863, 14.868], [0.315, 9.842, 17.909], [8.608, 9.628, 16.347], [1.811, 4.74, 15.493]]}, "notes_on_the_results": {"known_limit": "Where our DFT code holds a lanthanide's 4f shell in the core, it uses pslibrary's PAW files with an added f projector. That projector was set by agreement with VASP, so a repeat in VASP isn't wholly independent. "}, "run_times": ["melt and quench of 2 cells with the learned potential PET-MAD, 64 runs (170 atoms): 2,599 to 6,915 s each on 4 vCPUs (AMD EPYC, Intel Xeon).", "r²SCAN relaxation in our DFT code, 128 runs (170 atoms): 125 to 1,267 s each on 16 vCPUs (AMD EPYC, Intel Xeon).", "HSE06 single point in our DFT code, 4 runs (170 atoms): 543 to 1,200 s each on 16 vCPUs (AMD EPYC, Intel Xeon)."]}